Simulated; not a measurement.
{"formula": "Rb2PbCr2O8", "space_group": "R-3m", "property": "dielectric response", "method": {"name": "r²SCAN perturbation theory, at 0 K", "program": "dft", "known_error": "In our tests of r²SCAN on salts of Pb or Bi, without spin–orbit coupling, no electronic permittivity under 10 was compared with a measurement."}, "notes": ["The indices and the reflectance, at normal incidence, hold well below the gap and above the vibrations, and the polarisability is by Clausius and Mossotti's relation. A single permittivity is a mean over directions, and the single index and the reflectance follow from the mean electronic permittivity. The principal indices are listed lowest first, and the birefringence is their spread.", "Tensors have x along a and y in the plane of a and b, and a Born tensor is that of the atom at its site's listed position, with a row for each direction of the field. An element's sites are numbered in the structure's order.", "The listed frequencies are harmonic, at Γ and transverse, with each degenerate set given once, and a negative one is imaginary. Stability away from Γ wasn't calculated.", "The remaining notes are on the crystal's structure and ground state.", "In a chromate or an alkali metal's vanadate, the gap in r²SCAN can be too wide, as four were by 15 to 23% in our tests.", "With spin–orbit coupling a gap in r²SCAN is usually too narrow, so it needn't be nearer the real one than the gap without."], "caution": "Some of these results are doubtful; see the notes after them.", "structure": {"cell": {"a": 5.766, "c": 21.778}, "sites": [["Rb", "6c", 0, 0, 0.1979], ["Pb", "3a", 0, 0, 0], ["Cr", "6c", 0, 0, 0.3969], ["O", "6c", 0, 0, 0.3228], ["O", "18h", 0.1566, 0.8434, 0.5786]], "relaxed_in": "r²SCAN", "starting_structure": "a calculated one from the Materials Cloud three-dimensional crystals database, as copied in the data set Massive Atomic Diversity"}, "values": {"static_permittivity": null, "electronic_permittivity": 3.59, "ionic_permittivity": null, "refractive_index": 1.9, "principal_refractive_indices": [1.747, 1.966, 1.966], "birefringence": 0.218, "reflectance_below_the_gap": 0.096, "electronic_polarisability_Å3_per_formula_unit": 23.1, "static_permittivity_tensor": null, "electronic_permittivity_tensor": [[3.86, 0, 0], [0, 3.86, 0], [0, 0, 3.05]], "born_charges_e": [{"site": "Rb", "mean": 1.42, "tensor": [[1.26, 0, 0], [0, 1.26, 0], [0, 0, 1.75]]}, {"site": "Pb", "mean": 3.25, "tensor": [[3.62, 0, 0], [0, 3.62, 0], [0, 0, 2.51]]}, {"site": "Cr", "mean": 3.07, "tensor": [[3.61, 0, 0], [0, 3.61, 0], [0, 0, 1.99]]}, {"site": "O1", "mean": -0.94, "tensor": [[-0.46, 0, 0], [0, -0.46, 0], [0, 0, -1.89]]}, {"site": "O2", "mean": -1.73, "tensor": [[-2.78, 1.22, 0.24], [1.22, -1.36, -0.14], [0.23, -0.13, -1.04]]}], "infrared_active_frequencies_cm-1": [-39, 72, 77, 105, 134, 353, 387, 390, 870, 886, 975], "permittivity_that_each_adds": null, "other_optical_frequencies_cm-1": [87, 96, 101, 126, 127, 128, 153, 354, 407, 418, 880, 900, 974], "highest_polar_longitudinal_frequency_cm-1": 1002}, "ground_state": {"method": "r²SCAN", "program": "dft", "energy_above_hull_meV_per_atom": 0, "magnetic_order": "none"}, "notes_on_the_results": {"notes": ["The static permittivity is too unsure to count as a result. A vibration at Γ is imaginary, at 39i cm⁻¹, so in r²SCAN the crystal would distort, unless zero-point motion or heat holds it. The ions' response holds only at a minimum. Moving the atoms along the vibration at 39i cm⁻¹ would lower the space group to Cm or C2, or further, depending on how its components are combined. From the electrons and the real vibrations alone, the static permittivity would be 14.4 in the plane of a and b and 8.50 along c, with a mean of 12.4. That leaves out a polar vibration that came out imaginary or at zero, so a real crystal's value may be far higher for a field along that vibration's dipole.", "The lowest optical vibration's kinetic energy is 65% O and 28% Pb, and the highest one's 76% O and 24% Cr.", "By site, the lowest vibration's kinetic energy is 41% O1, 28% Pb and 23% O2.", "The structure's symmetry forbids piezoelectricity."]}, "run_times": {"this_property": ["r²SCAN DFPT Γ-point phonons, permittivity and Born charges with their ground state (13 atoms, 108 k-points, further k-points of its own for the field's response): 32 s on 16 vCPUs (AMD EPYC)."]}}